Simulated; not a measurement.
{"formula": "ZnGa2O4", "space_group": "Fd-3m", "property": "the optical frequencies, with the atoms that move in each", "method": {"name": "lattice dynamics at Γ, starting from the crystal as relaxed in B3LYP", "program": "our DFT code", "run_in": "B3LYP", "as_run": ["Our DFT code calculated the vibrations at Γ by perturbation theory in B3LYP, for the relaxed crystal."], "in_general": "The harmonic frequencies at the zone centre of the primitive cell are calculated in the ground state's own method and magnetic order, for a metal or an insulator. They leave out the longitudinal shift, anharmonicity and the rest of the zone, so they can't show that a crystal is stable. Against 15 or more crystals' measurements, r²SCAN's and HSE06's highest frequency was typically 2 or 3% off, more if soft. Our DFT code gives the force constants, or VASP the forces on displaced atoms, from which our own scripts take them. The scripts impose the crystal's symmetry and the acoustic sum rule, and find the modes."}, "notes": ["Our DFT code calculated the vibrations at Γ by perturbation theory in B3LYP, for the relaxed crystal."], "structure": {"origin_choice": 2, "cell": {"a": 8.41}, "sites": [["Zn", "8a", 0.125, 0.125, 0.125], ["Ga", "16d", 0.5, 0.5, 0.5], ["O", "32e", 0.2621, 0.2621, 0.2621]], "relaxed_in": "B3LYP", "starting_structure": "a calculated one from the Materials Project"}, "values": {"lowest_optical_vibration_at_Γ_in_cm⁻¹": 131, "highest_vibration_at_Γ_without_the_longitudinal_shift_in_cm⁻¹": 698}, "notes_on_the_results": {"notes": ["Optical vibrations at Γ in cm⁻¹, each with the element that has the largest share of its kinetic energy: 131 (×3, 96% Ga), 174 (×3, 55% Zn), 183 (×3, 95% Zn), 212 (×2, 100% Ga), 313 (×3, 100% O), 319 (×3, 65% Ga), 354 (×2, 100% O), 380 (×3, 61% O), 399 (100% Ga), 404 (×3, 96% O), 441 (×3, 96% O), 535 (×3, 92% O), 545 (×2, 100% O), 597 (×3, 100% O), 681 (100% O), 698 (100% O). In a polar crystal these are the transverse frequencies.", "Each element's frequency in cm⁻¹, if one of its atoms moved in every primitive cell, all in step, with the other atoms held, as a root mean square over sites and directions: Zn 202, Ga 255 and O 470. The root mean square of all the frequencies at Γ, with the three acoustic ones as zero, is 388 cm⁻¹."]}, "run_times": {"this_calculation": ["Our DFT code, B3LYP DFPT Γ-point phonons with their ground state (14 atoms, 4×4×4 k-mesh): 10 min on 16 vCPUs (Intel Xeon)."]}}